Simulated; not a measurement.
{"formula": "Cu4O3", "space_group": "I4_1/amd", "property": "a U for most anions' p and metals' d shells, and the gap", "method": {"name": "ACBN0, starting from the crystal as relaxed in r²SCAN", "program": "Octopus 16.4; Quantum ESPRESSO 7.5", "run_in": "PBEsol+U by ACBN0", "as_run": ["Octopus calculated a U, less its J, for each shell below, from its own orbitals and occupations by ACBN0, self-consistently in PBEsol, starting from the ground state's magnetic order, without spin–orbit coupling and with no atom moved."], "by_quantity": ["band gap: PBEsol with ACBN0's U's"], "in_general": "ACBN0 gives most anions' p shells and most metals' filled or filling d shells a U, from their Hartree–Fock energy, self-consistently in PBEsol without spin–orbit coupling. Its orbitals aren't orthogonalised, which can change gaps by 1 eV. A magnet starts from its ground state's order, and its orbitals' states aren't searched. On 67 crystals, four magnetic, our tests missed measured gaps by 0.5 eV on average, and by up to 2.4. Octopus calculates the U's and the bands, and Quantum ESPRESSO checks the gap with the same U's. Our own scripts read the gaps from them.", "caveats": ["These electrons may settle in several states, and Octopus can't search for the lowest, so the gap may be that of a higher one."]}, "notes": ["Octopus calculated a U, less its J, for each shell below, from its own orbitals and occupations by ACBN0, self-consistently in PBEsol, starting from the ground state's magnetic order, without spin–orbit coupling and with no atom moved.", "The band edges were sought on the k-mesh, and at the ground state's own edges and nearest valleys.", "These electrons may settle in several states, and Octopus can't search for the lowest, so the gap may be that of a higher one."], "values": {"band_gap_by_ACBN0_in_eV": 0.86, "mean_U_of_the_most_electronegative_anion's_p_shell_by_ACBN0_in_eV": 2.0}, "structure": {"origin_choice": 2, "cell": {"a": 5.799, "c": 9.846}, "sites": [["Cu", "8c", 0, 0, 0], ["Cu", "8d", 0, 0, 0.5], ["O", "4a", 0, 0.75, 0.125], ["O", "8e", 0, 0.25, 0.1366]], "relaxed_in": "r²SCAN", "starting_structure": "a measured one from the Crystallography Open Database"}, "notes_on_the_results": {"notes": ["Hubbard U: Cu1 3d 9.96, Cu2 3d 10.10, O1 2p 2.23 and O2 2p 1.88 eV. No other shell gets one. A state counts towards a U by its share on that shell, so the U is smaller, often by half, where the shell's band mixes with another.", "Band gap: those U's give 0.86 eV (Quantum ESPRESSO, which checks it, gives 0.81 eV). In plain PBEsol, on the same structure, there is no gap.", "Moments in those shells, with the ground state's in atomic spheres after them: Cu1 3d 0.40 (0.57) μB."]}, "run_times": {"this_calculation": ["Octopus, PBEsol ACBN0 self-consistent DFT+U ground state with a second run without U (28 atoms, 32 k-points, 38×38×48 real-space grid, spin-polarised): 3.1 h on 60 vCPUs (Intel Xeon)."]}}